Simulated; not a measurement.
{"formula": "In6Ga3Br14", "space_group": "P3", "property": "magnetic ground state among collinear orders", "method": {"name": "r²SCAN+rVV10", "program": "dft", "known_error": "On insulators without a U in our tests, it told rightly whether a magnet has a net moment or is an antiferromagnet in 124 of 135, missed measured ordered moments by 0.4 μB on average, and gave an order to 9 of 22 that really have none. Its competing phases and elements may have used any of our builds. Put on one zero, their energies agreed within 0.13 meV per atom in nine of ten, but about one magnetic run in fifty ended in another state."}, "notes": ["The moments are spins alone, and a site's is that within a sphere whose radius is about 0.4 of its atom's shortest bond.", "A label such as Ga3 counts that element's sites, in the structure's order."], "caution": "Some of these results are doubtful; see the notes after them.", "structure": {"cell": {"a": 11.712, "c": 6.312}, "sites": [["In", "3d", 0.0106, 0.4557, 0], ["In", "3d", 0.3217, 0.2062, 0.5261], ["Ga", "1a", 0, 0, 0.0899], ["Ga", "1b", "1/3", "2/3", 0.5731], ["Ga", "1c", "2/3", "1/3", 0.2645], ["Br", "1a", 0, 0, 0.7206], ["Br", "1b", "1/3", "2/3", 0.2043], ["Br", "3d", 0.0848, 0.2173, 0.2096], ["Br", "3d", 0.1974, 0.7474, 0.6943], ["Br", "3d", 0.4404, 0.2542, 0.0276], ["Br", "3d", 0.5219, 0.1063, 0.503]], "relaxed_in": "r²SCAN+rVV10", "starting_structure": "a calculated one from the Alexandria database"}, "values": {"magnetic_order": "antiferromagnetic", "kind_of_order_is_decided_in_this_method": true, "net_moment_μB_per_formula_unit": 0.0, "site_moments_μB": {"Ga3": [0.31, -0.31], "Br5": [0.06, -0.06], "Br6": [0.06, -0.06]}, "list_of_orders": [{"order": "the ground state's order (spins opposed in all of the Ga3–Ga3 pairs at 6.31 Å and 2/3 at 11.72 Å)", "energy_meV_per_magnetic_atom": -14.8}, {"order": "spins opposed in all of the Ga3–Ga3 pairs at 6.31 Å and none at 11.72 Å", "energy_meV_per_magnetic_atom": -14.3}, {"order": "spins opposed in none of the Ga3–Ga3 pairs at 6.31 Å and 2/3 at 11.72 Å", "energy_meV_per_magnetic_atom": -0.5}, {"order": "parallel spins", "energy_meV_per_magnetic_atom": 0}]}, "ground_state": {"method": "r²SCAN+rVV10", "program": "dft", "energy_above_hull_meV_per_atom": 54}, "notes_on_the_results": {"notes": ["By their coarse meshes of k-points, the list's energies can be several meV off.", "Spins are opposed in all of the Ga3–Ga3 pairs at 6.31 Å. The spins form alternating (011) layers, 5.4 Å apart. With its spins parallel, the net moment is 1.00 μB per formula unit, which counts the spin outside the spheres too.", "This is the lowest state found from five collinear starts. The list's distances and energies, per magnetic atom, are from rougher runs with fewer k-points, on the structure relaxed from parallel spins. With the two compared states relaxed and with the full k-points, this state lies 15.3 meV per magnetic atom below parallel spins. The list leaves out the state without moments, which lies at +48. The atoms that count as magnetic here are 1/3 of the Ga.", "In r²SCAN+rVV10, a gap as narrow as this crystal's is often half the real one, or less."]}}